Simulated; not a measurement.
{"series": "Crystals of Hf with 4 ligands bound by 1 N and 1 O", "what_changes": "the ligands, or the crystal's form", "about": "These values are gathered from the members' own records, and the series may have further members that aren't given here. A pair of members is compared in the methods that have both. The methods disagree on it if two put it in opposite orders, each by more than any stated margin, and it's otherwise too close to tell if one is within that margin. Signs are counted likewise. A percentage is null where the mean size is within the margin. Agreement between methods doesn't show that they're right.", "quantities": [{"quantity": "the static energy of sublimation, in kJ/mol", "methods_and_checks": ["Plane-wave PAW DFT in VASP 6.6.1, at 520 eV, without spin–orbit coupling. rev-vdW-DF2 relaxed the crystal, with its cell and in its starting symmetry unless a mode at Γ proved clearly unstable, and the free molecule. r²SCAN-D4, r²SCAN+rVV10 and, in all but the dearest crystals, PBE0-D4 are single points on those structures. The compound is taken to stay this crystal and to evaporate whole: melting, other crystal forms, the loss of a ligand and decomposition weren't calculated, so a value doesn't show that it can be sublimed. In a check against measurements, rev-vdW-DF2 met our marks for enthalpies and temperatures, but missed our mark for changes between like compounds. They're mostly halides, carbonyls, cyclopentadienyls and β-diketonates, with no amide or alkoxide. Some vibrations, single points and gases' shapes were redone after its first scores. On 69 measured crystals the enthalpy's mean error was 13% in rev-vdW-DF2, 13% in r²SCAN-D4, 19% in r²SCAN+rVV10 and 11% in PBE0-D4, with biases of +8%, +3%, +17% and +3%. Part of that is the measurements', as two of one compound differ by 13% on average, in the 39 that have several. In rev-vdW-DF2 the change between 92 like pairs was off by 14 kJ/mol (81% of its mean size), with the right sign in 40 of the 53 changes of 10 kJ/mol or more. On 29, the kelvins at which a measured pressure is reached were off by 8%, 12%, 8% and 12%, in that order of methods, and the pressures by a mean 1.0, 1.6, 1.0 and 1.7 powers of ten. For the 16 metal-organics, hypothetical packings included, log10 of the calculated pressure over the measured one averaged +1.2, +1.9, +0.1 and +2.4, and 9 M(acac)3's entropies of sublimation were 12 to 20% too high, which r²SCAN+rVV10's high enthalpies offset. Hypothetical packings were off by 24% in 25 enthalpies and 15% in 6 temperatures, in rev-vdW-DF2. The worst temperature, ZrBr4's, was off by -44%."], "members": [{"member": "Hf(C7H14NO)4 (C7H14NO is CC(C)N=C([O-])C(C)C) in P-1, hypothetical, packed as its analogue in COD 7235122", "rev-vdW-DF2": 156.6, "r²SCAN-D4": 131.9, "r²SCAN+rVV10": 160.2, "PBE0-D4": 124.3}, {"member": "Hf(C8H16NO)4 (C8H16NO is CC(C)N=C([O-])C(C)(C)C) in Cc, hypothetical, packed as its analogue in COD 7235121", "rev-vdW-DF2": 162.3, "r²SCAN-D4": 135.3, "r²SCAN+rVV10": 165.9, "PBE0-D4": 127.4}, {"member": "Hf(C7H15N2O)4 (C7H15N2O is CCN(C)C([O-])=NC(C)C) in P2_1/c, COD 7104313", "rev-vdW-DF2": 185.6, "r²SCAN-D4": 162.3, "r²SCAN+rVV10": 194.4, "PBE0-D4": 150.5}], "agreement": {"margin": 2.0, "all methods": {"on_each_member's_sign": {"agree": 3, "disagree": 0}, "on_each_pair's_order": {"agree": 3, "disagree": 0}}, "r²SCAN-D4 against rev-vdW-DF2": {"on_each_member's_sign": {"agree": 3, "disagree": 0}, "on_each_pair's_order": {"agree": 3, "disagree": 0}, "mean_difference": -25.0, "mean_absolute_difference_as_percent_of_the_mean_size": 14.9, "mean_absolute_difference_in_changes_between_members_as_percent_of_their_mean_size": 12.8}, "r²SCAN+rVV10 against rev-vdW-DF2": {"on_each_member's_sign": {"agree": 3, "disagree": 0}, "on_each_pair's_order": {"agree": 3, "disagree": 0}, "mean_difference": 5.33, "mean_absolute_difference_as_percent_of_the_mean_size": 3.2, "mean_absolute_difference_in_changes_between_members_as_percent_of_their_mean_size": 17.9}, "PBE0-D4 against rev-vdW-DF2": {"on_each_member's_sign": {"agree": 3, "disagree": 0}, "on_each_pair's_order": {"agree": 3, "disagree": 0}, "mean_difference": -34.1, "mean_absolute_difference_as_percent_of_the_mean_size": 20.3, "mean_absolute_difference_in_changes_between_members_as_percent_of_their_mean_size": 9.7}}}]}